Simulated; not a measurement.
{"film": "amorphous In–Ga–Zn oxide (In:Ga:Zn = 1:3:2)", "defect": "one added H", "method": "Plane-wave PAW DFT in VASP 6.6.1, with the potentials In_d, Ga_d_GW, Zn, O and H, at 450 eV, in a periodic amorphous cell of about 72 metal atoms, made self-consistent at the one k-point (¼, ¼, ¼). Each run begins with a rough one in PBEsol, which in a charged cell gives a BRMIX warning, as it starts from neutral atoms. Every run is a single point at a structure that r²SCAN relaxed in our DFT code, in a cell that a learned potential had quenched. A defect's structure is a minimum from a search about one site. It needn't be the lowest there, nor its charge the stable one. The cell has one defect for about 100 O, and a uniform background cancels any charge. Its O are matched to the perfect film's by the least movement, which also names any vacant site, and a distance from the defect is from the nearest of that site and its H. r²SCAN and LAK are meta-GGAs, and HSE06 is a screened hybrid. A quadrupole coupling, as NMR sees it, is C_Q = eQV_zz/h, where V_zz is the largest principal value in size of the electric field gradient at the nucleus, with the atoms at rest and no spin. η is that tensor's asymmetry, from 0 to 1, and near 1 the sign of C_Q means little. Q is 2.85783 for ²H, −25.58 for ¹⁷O, 772 for ¹¹⁵In, 107 for ⁷¹Ga and 122 for ⁶⁷Zn, in mb (Pyykkö, Mol. Phys. 116, 1328, 2018), the last good to 8%. The cores are frozen, so their polarisation is left out. The atoms described are any H, any hydroxyl's O, the nearest metal to any H on metal and, where electrons are trapped, the nearby metal or pair of metals whose spheres gain most s electrons in r²SCAN. Beside an H, those must also match the metals that hold the electrons in our DFT code. If that leaves no O or no metal, the most changed one is added, which is that within 4 Å whose 1s level the defect moves most, up or down. In, Ga and Zn count as bonded to O within 2.65, 2.35 and 2.5 Å, and to H within 2.45, 2.2 and 2.25, and H to O within 1.3.", "film's_making": "The film is modelled by 8 cubic, periodic and stoichiometric cells of 168 atoms, with no surface and no hydrogen of their own. A learned potential cooled each from a melt, at 10 K/ps from 1,900 to 700 K, at no pressure. r²SCAN relaxed the cells to zero pressure, though a cube keeps a shear stress of about 1 GPa, and aged them: it put a vacancy (neutral, and +2) or a proton at each O, or a hydride beside each metal atom, relaxed, undid that and relaxed again, and kept any form that was over 0.04 eV lower with no O–O or metal–metal bond. A wider search can still find lower ones. A sputtered or ALD film isn't made so, and its structure may differ.", "known_errors": "Against PySCF's r²SCAN with all electrons in 11 small molecules, the gradients at In, Ga and Zn were on average 10 to 12% too small with the usual potentials, and 2 to 4% with semicore ones, which free the next s and p shells. With either they were about 4% too small at O, and 3% too large at H. In four cells of amorphous InGaZnO₄, semicore potentials raised In's by 10%, Ga's by 9% and Zn's by 4%. No value here is corrected for that. In five defects' cells with the usual potentials, a cutoff of 600 eV or four k-points moved an element's in r²SCAN by under 1% on average. No larger cell was tried, and no second code has repeated a film.", "lab_check": "Against seven measured couplings of Zn, Ga and O in crystalline oxides and hydroxides, r²SCAN's median miss was 20%, which misses our bar of 15%, LAK's 20% and HSE06's 18%. r²SCAN's were 20 to 26% too small at three Ga, 43% at the one Zn, and up to 17% too large at three O. With semicore potentials, which we tried afterwards, its median miss was 18%. We found none at In or H, or in a film.", "series": "Quadrupole couplings: added H atoms in amorphous In–Ga–Zn oxide (In:Ga:Zn = 1:3:2)", "cell": {"name": "cell 7, site 155", "atoms_with_no_defect": "In12 Ga36 Zn24 O96", "side_Å": 12.93, "film's_density_g/cm³": 5.48}, "charge": "−1", "hydrogen_is": "H on metal", "atoms_within_4_Å_of_the_defect_or_described_below,_by_their_numbers_in_this_cell,_xyz_in_Å": "H 168: 0.00 0.00 0.00; In 11: -0.57 1.02 1.39; Ga 32: -1.89 1.37 -1.35; O 164: 1.96 -1.56 -1.01; Ga 20: 0.33 -2.34 -1.35; O 154: -1.66 -0.74 2.04; O 72: -2.36 -0.41 -1.34; O 141: 1.47 1.52 1.82; O 91: -1.58 2.32 0.14; Zn 65: -2.44 -1.36 0.38; O 110: -0.92 -2.71 -0.02; Zn 50: -0.28 -2.22 1.87; O 138: -0.47 1.59 -2.50; O 79: 1.58 -1.74 1.94; O 147: 2.09 1.69 -1.50; Ga 31: 2.76 1.59 0.21; In 7: 1.91 -0.08 -2.58; O 142: 0.22 -1.48 -2.97; Ga 34: 2.05 -0.10 2.66; O 155: 3.36 -0.01 1.01; Ga 12: 2.88 -1.92 0.57; O 163: -1.17 2.03 3.15; Ga 15: 0.66 3.11 -2.35", "about_this_form": ["This form came from a search for H on metal, which usually isn't the lowest at this charge: in r²SCAN a hydroxyl beside a metal–metal bond is often lower."], "nuclei": [{"nucleus": "²H of atom 168", "is": "an H on metal", "neighbours_(and_how_many_O_each_metal_has)": "In at 1.82 Å (4 O); nearest O at 2.70 and 2.73 Å", "C_Q_MHz": {"r²SCAN": 0.045, "LAK": 0.047, "HSE06": 0.046}, "η": {"r²SCAN": 0.0, "LAK": 0.0, "HSE06": 0.01}}, {"nucleus": "¹⁷O of atom 91", "is": "the most changed O within 4 Å", "neighbours_(and_how_many_O_each_metal_has)": "Ga at 1.80 Å (4 O), Zn at 1.99 Å (4 O), In at 2.06 Å (4 O)", "from_the_defect_Å": 2.81, "in_the_perfect_film": "Ga at 1.80 Å (4 O), In at 2.02 Å (4 O), Zn at 2.02 Å (4 O)", "moved_from_there_Å": 0.28, "in_the_perfect_film_in_r²SCAN": {"C_Q_MHz": 5.37, "η": 0.11}, "C_Q_MHz": {"r²SCAN": 4.22, "LAK": 3.85, "HSE06": 4.41}, "η": {"r²SCAN": 0.55, "LAK": 0.61, "HSE06": 0.52}}, {"nucleus": "¹¹⁵In of atom 11", "is": "the nearest metal to an H on metal", "neighbours": "O at 2.06, 2.12, 2.15 and 2.17 Å; H at 1.82 Å; nearest metal Zn at 2.95 Å", "from_the_defect_Å": 1.82, "in_the_perfect_film": "O at 2.02, 2.04, 2.05 and 2.08 Å; nearest metal Zn at 2.87 Å", "moved_from_there_Å": 0.39, "in_the_perfect_film_in_r²SCAN": {"C_Q_MHz": 106, "η": 0.62}, "C_Q_MHz": {"r²SCAN": -253, "LAK": -256, "HSE06": -268}, "η": {"r²SCAN": 0.4, "LAK": 0.38, "HSE06": 0.39}}], "other_atoms_within_4_Å": {"columns": "the atom (and its neighbours), its distance from the defect in Å, C_Q in MHz in the perfect film in r²SCAN, the same here in r²SCAN, LAK and HSE06, and η here in r²SCAN", "rows": ["Ga 32 (4 O) 2.70 -9.0 -12.5 -12.5 -13.1 0.46", "O 164 (InGa2) 2.70 5.26 5.69 5.38 5.89 0.05", "Ga 20 (4 O) 2.72 -16.7 -18.5 -18.6 -19.4 0.48", "O 154 (InZn3, was InZn2) 2.73 -3.47 -2.59 -2.47 -2.65 0.56", "O 72 (Ga2Zn) 2.75 5.12 5.55 5.25 5.71 0.54", "O 141 (InGa2Zn) 2.79 1.69 -2.31 -2.20 -2.37 0.31", "Zn 65 (4 O) 2.82 22.6 21.2 21.5 21.6 0.78", "O 110 (InGaZn2) 2.86 3.34 3.38 3.24 3.49 0.93", "Zn 50 (4 O) 2.92 18.5 20.2 20.6 20.4 0.22", "O 138 (Ga2Zn) 3.00 4.09 4.47 4.28 4.58 0.74", "O 79 (Ga2Zn) 3.05 3.91 4.32 4.06 4.48 0.08", "O 147 (InGa2) 3.08 5.00 4.97 4.67 5.17 0.30", "Ga 31 (5 O) 3.19 16.3 14.9 15.2 15.6 0.85", "In 7 (5 O) 3.21 257 273 269 286 0.21", "O 142 (InGa2) 3.33 4.80 4.72 4.45 4.92 0.80", "Ga 34 (5 O) 3.36 5.5 7.3 7.3 7.5 0.48", "O 155 (Ga3Zn) 3.50 -2.42 -2.46 -2.36 -2.57 0.51", "Ga 12 (5 O) 3.51 -18.2 -15.5 -15.6 -15.9 0.11", "O 163 (InZn3) 3.93 -2.38 -2.36 -2.19 -2.47 0.40", "Ga 15 (5 O) 3.95 21.5 22.6 23.1 23.6 0.14"]}, "run_times": ["r²SCAN ground state, with core levels and field gradients, in VASP, 2 runs (168 to 169 atoms): 750 to 778 s each on 16 vCPUs (AMD EPYC, Intel Xeon).", "LAK ground state, with core levels and field gradients, in VASP (169 atoms): 842 s on 16 vCPUs (AMD EPYC).", "HSE06 ground state, with core levels and field gradients, in VASP (169 atoms): 3,682 s on 16 vCPUs (AMD EPYC)."]}